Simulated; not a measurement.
{"material": "amorphous Ga₉₁Ge₉ oxide", "family": "amorphous oxide semiconductors", "design": {"base": "Ga", "second": "Ge", "second_percent": 9, "third": null, "third_percent": 0, "fourth": null, "fourth_percent": 0}, "nominal_atomic_percent": {"Ga": 35.76, "Ge": 3.54, "O": 60.71}, "method": "One cell of this glass, which learned potentials quenched from the melt and DFT then relaxed. One cell's values scatter about the glass's. Springs kept the hot anions from pairing. So fast a quench leaves more disorder than a real glass has, and the composition may really crystallise or unmix. VASP then calculated the cells in r²SCAN+rVV10 at one k-point, without spin. A cell counts as relaxed if no force is over 0.15 eV/Å. A learned potential proposes how the ions follow a strain or a field, and directions in which it slides are pinned. That can leave one cell's modulus a fifth too high. The moduli are Voigt's averages, an upper bound. Neighbours are counted within 1.32 times the cation's usual distance to its three nearest anions, and their means are over the cations. The mean bond length averages each kind of bond's median. The formation energy is from the elements' crystals and molecules, whose runs had their own cutoff and k-meshes, with no correction. The electrons' responses are plain r²SCAN's. The spectrum is of independent electrons on a finer mesh, with the empty bands raised by HSE06's shift. Tauc's line is fitted where α is 30,000 to 200,000 per cm, and no gap is given where it ends well below the cells' lowest transitions. The index is at 633 nm, from ε∞ in a finite field, with that spectrum's dispersion.", "check_against_measurements": {"summary": "Against measurements on dense films and bulk glasses of oxides and oxynitrides, this method's mean error, and its root-mean-square error in a change, were: density 1% low and 5% (45 cases); Young's modulus 18% low and 21% (29 cases); index 1% high and 3% (34 cases); dielectric constant κ 3% low and 37% (76 cases); Tauc gap 13% low and 23% (31 cases, and 1 with no value). Over amorphous materials of all sorts, they were 1% high and 2% for 50 bond lengths, and 1% high and 13% for 53 coordination numbers. No formation energy or thermal conductivity was compared.", "properties": {"density": {"bar": "met", "least_change_taken_as_resolved": "12%"}, "Young's modulus": {"bar": "missed, with an error in a change of 21% (23% among films), against a bar of 11% and 64% for predicting no change", "least_change_taken_as_resolved": "26%"}, "refractive index": {"bar": "missed, with an error in a change of 4.1% among films, against a bar of 3.5% and 19% for predicting no change", "least_change_taken_as_resolved": "7%"}, "dielectric constant κ": {"bar": "missed, with an error in a change of 37% (45% among films), against a bar of 15% and 90% for predicting no change", "least_change_taken_as_resolved": "57%"}, "mean bond length": {"bar": "missed, with an error in a change of 2.7% among films, against a bar of 2% and 22% for predicting no change", "least_change_taken_as_resolved": "4%"}, "mean coordination number": {"bar": "missed, with an error in a change of 13% (15% among films), against a bar of 10% and 69% for predicting no change", "least_change_taken_as_resolved": "17%"}}}, "atoms_in_the_cell": {"Ga": 36, "Ge": 4, "O": 62}, "density_g_per_cm3": 5.248, "youngs_modulus_gpa": 119.91, "mean_coordination": 4.625, "mean_bond_length_angstrom": 1.885, "formation_energy_ev_per_atom": -1.975, "static_dielectric_constant": 11.388, "refractive_index": 1.89, "bulk_modulus_gpa": 97.339, "shear_modulus_gpa": 46.308, "electronic_dielectric_constant": 3.471, "hse06_gap_between_levels_at_gamma_ev": 3.401, "failures": [], "structure_from_the_learned_potential": {"cubic_cell_side_angstrom": 10.671, "positions_angstrom": {"Ga": [[2.543, 6.237, 2.95], [7.444, 6.295, 3.141], [7.071, 2.541, 7.011], [9.883, 6.368, 7.622], [6.495, 7.651, 0.392], [0.838, 4.216, 6.105], [4.406, 4.548, 6.924], [6.259, 3.969, 4.237], [5.1, 7.512, 8.537], [2.4, 7.056, 7.051], [3.805, 9.922, 5.669], [4.655, 2.952, 9.425], [9.666, 3.601, 8.986], [8.839, 3.267, 4.377], [6.973, 9.998, 7.29], [6.746, 0.31, 4.58], [5.269, 1.809, 2.403], [9.501, 2.551, 0.975], [0.905, 9.677, 5.828], [2.268, 0.264, 2.9], [9.727, 0.583, 3.734], [1.544, 2.296, 10.64], [2.361, 2.004, 7.404], [8.964, 9.021, 9.418], [9.867, 1.519, 7.042], [0.737, 3.17, 3.132], [4.243, 10.593, 8.78], [7.444, 10.336, 1.528], [1.4, 10.134, 8.652], [6.963, 5.405, 8.167], [3.987, 4.447, 1.033], [2.996, 7.672, 10.355], [10.416, 7.627, 2.577], [3.322, 3.093, 4.366], [4.737, 6.807, 5.298], [6.865, 4.341, 1.042]], "Ge": [[4.624, 8.915, 2.858], [8.695, 8.391, 5.191], [10.659, 10.438, 0.827], [10.651, 6.443, 10.506]], "O": [[0.226, 3.095, 7.451], [3.568, 1.665, 3.19], [6.826, 6.166, 1.42], [1.29, 8.59, 7.26], [7.192, 9.217, 5.544], [3.231, 6.06, 1.25], [2.928, 9.444, 9.424], [0.213, 5.0, 9.604], [5.536, 9.314, 8.156], [9.104, 0.609, 0.926], [0.664, 0.399, 7.083], [10.012, 9.547, 4.915], [4.804, 7.962, 10.444], [5.553, 6.167, 7.103], [5.417, 4.368, 10.438], [7.827, 8.996, 0.201], [6.015, 0.73, 1.225], [3.938, 8.196, 6.284], [9.33, 2.312, 2.858], [3.432, 3.464, 8.051], [8.05, 10.455, 3.322], [10.599, 9.457, 2.269], [5.044, 10.042, 4.256], [8.722, 4.96, 8.004], [6.504, 0.883, 6.389], [6.019, 3.774, 7.932], [2.122, 2.875, 5.748], [3.319, 6.795, 8.663], [3.265, 5.732, 5.926], [8.278, 3.643, 0.152], [2.262, 9.971, 4.651], [2.42, 4.294, 3.291], [1.454, 0.682, 1.06], [8.636, 9.934, 7.923], [0.85, 1.284, 3.611], [3.509, 0.438, 7.026], [1.078, 7.012, 3.588], [7.783, 4.438, 3.103], [7.553, 3.706, 5.632], [0.818, 5.903, 6.852], [3.299, 9.638, 2.032], [6.133, 5.967, 4.409], [10.641, 9.817, 9.854], [8.835, 7.223, 6.421], [1.279, 7.549, 0.235], [10.529, 4.088, 4.533], [8.735, 7.522, 3.625], [3.262, 2.982, 0.192], [9.742, 7.351, 9.196], [2.121, 1.245, 9.077], [9.203, 1.526, 5.317], [6.395, 1.995, 3.855], [6.19, 8.665, 2.134], [3.999, 7.397, 3.604], [5.296, 1.302, 9.166], [9.707, 6.544, 1.29], [10.443, 2.222, 9.982], [8.514, 2.191, 8.086], [4.78, 3.624, 5.311], [5.324, 3.746, 2.259], [0.576, 3.349, 1.354], [6.782, 6.881, 9.252]]}}, "structure_relaxed_by_dft": {"cubic_cell_side_angstrom": 10.627, "positions_angstrom": {"Ga": [[2.541, 6.221, 2.972], [7.44, 6.276, 3.107], [7.006, 2.544, 6.988], [9.85, 6.327, 7.608], [6.499, 7.62, 0.363], [0.816, 4.18, 6.079], [4.357, 4.524, 6.894], [6.23, 3.961, 4.196], [5.061, 7.507, 8.503], [2.39, 7.008, 7.027], [3.815, 9.895, 5.642], [4.641, 2.969, 9.374], [9.601, 3.566, 8.961], [8.792, 3.239, 4.36], [6.923, 10.0, 7.269], [6.727, 0.317, 4.552], [5.24, 1.8, 2.363], [9.478, 2.535, 0.964], [0.931, 9.628, 5.804], [2.261, 0.236, 2.874], [9.701, 0.552, 3.728], [1.563, 2.289, 10.598], [2.272, 1.986, 7.376], [8.93, 8.998, 9.325], [9.762, 1.43, 7.055], [0.735, 3.145, 3.119], [4.196, 10.587, 8.781], [7.417, 10.284, 1.51], [1.415, 10.056, 8.621], [6.937, 5.412, 8.105], [3.974, 4.459, 1.04], [2.983, 7.603, 10.369], [10.385, 7.603, 2.59], [3.314, 3.067, 4.339], [4.745, 6.792, 5.286], [6.857, 4.323, 1.03]], "Ge": [[4.625, 8.875, 2.816], [8.644, 8.361, 5.203], [10.607, 10.397, 0.816], [10.589, 6.403, 10.494]], "O": [[0.221, 3.032, 7.421], [3.549, 1.644, 3.158], [6.802, 6.142, 1.398], [1.272, 8.534, 7.248], [7.13, 9.18, 5.536], [3.202, 6.077, 1.236], [2.926, 9.365, 9.413], [0.207, 4.979, 9.553], [5.509, 9.307, 8.154], [9.047, 0.608, 0.896], [0.689, 0.406, 7.057], [9.973, 9.503, 4.921], [4.794, 7.922, 10.417], [5.519, 6.164, 7.059], [5.404, 4.39, 10.391], [7.819, 8.969, 0.169], [5.975, 0.71, 1.182], [3.93, 8.172, 6.282], [9.318, 2.283, 2.842], [3.365, 3.455, 8.027], [8.025, 10.387, 3.304], [10.548, 9.442, 2.282], [5.03, 10.017, 4.204], [8.683, 4.918, 7.951], [6.419, 0.904, 6.346], [5.96, 3.784, 7.903], [2.103, 2.857, 5.702], [3.292, 6.73, 8.65], [3.244, 5.711, 5.862], [8.272, 3.633, 0.116], [2.272, 9.892, 4.604], [2.441, 4.287, 3.244], [1.449, 0.682, 1.076], [8.634, 9.98, 7.839], [0.865, 1.271, 3.633], [3.472, 0.442, 7.0], [1.082, 7.004, 3.634], [7.773, 4.408, 3.052], [7.514, 3.712, 5.614], [0.816, 5.869, 6.818], [3.286, 9.565, 1.975], [6.128, 5.946, 4.377], [10.599, 9.775, 9.802], [8.759, 7.218, 6.462], [1.24, 7.529, 0.293], [10.473, 4.084, 4.503], [8.72, 7.487, 3.643], [3.279, 2.969, 0.213], [9.704, 7.322, 9.172], [2.158, 1.206, 9.073], [9.12, 1.491, 5.307], [6.4, 1.998, 3.8], [6.21, 8.624, 2.125], [4.003, 7.369, 3.587], [5.309, 1.323, 9.108], [9.64, 6.49, 1.329], [10.422, 2.177, 9.928], [8.435, 2.18, 8.086], [4.768, 3.588, 5.296], [5.297, 3.745, 2.261], [0.594, 3.36, 1.336], [6.793, 6.9, 9.179]]}}, "run_times": ["melt and quench on the learned potential PET-MAD-S 1.6 (with VASP's single points, to correct its pressure), 6 runs (99 to 102 atoms): 2,317 to 5,276 s each on 16 vCPUs (AMD EPYC, Intel Xeon).", "r²SCAN+rVV10 relaxation in VASP, 6 runs (99 to 102 atoms): 455 to 2,663 s each on 16 vCPUs (AMD EPYC, Intel Xeon).", "r²SCAN response to a field in VASP, 4 runs (99 to 102 atoms): 2,506 to 4,843 s each on 16 vCPUs (AMD EPYC).", "r²SCAN+rVV10 force constants in VASP, 4 runs (99 to 102 atoms): 1,022 to 2,897 s each on 16 vCPUs (AMD EPYC, Intel Xeon).", "r²SCAN+rVV10 elastic constants in VASP, 6 runs (99 to 102 atoms): 1,969 to 3,846 s each on 16 vCPUs (AMD EPYC, Intel Xeon).", "HSE06 levels in VASP, 4 runs (99 to 102 atoms): 234 to 613 s each on 16 vCPUs (AMD EPYC, Intel Xeon).", "r²SCAN optical spectrum in VASP, 4 runs (99 to 102 atoms): 1,353 to 4,030 s each on 16 vCPUs (AMD EPYC, Intel Xeon)."]}